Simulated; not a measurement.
{"formula": "AcIO5", "space_group": "C2/c", "property": "relaxed structure and formation energy", "method": {"name": "r²SCAN", "program": "our DFT code", "known_error": "On oxides and halides in our tests, it missed measured formation enthalpies by 0.07 eV per atom and volumes by 1% on average."}, "notes": ["The values with spin–orbit coupling rest on a further run, with no atom moved. All the others leave it out. In our tests on six compounds, our DFT code and VASP differed by 0.01 eV per atom on average in the coupling's effect on the formation energy.", "The hull is built from a list of measured and predicted phases of these elements, in the same method. Most of those were relaxed by a learned potential and then loosely by DFT, which in a few left the potential's cell as it was.", "A label such as O1 counts that element's sites, in the structure's order.", "The formation energy is relative to fcc Ac, solid I₂ and O₂ molecules.", "Our list of phases has no other structure of this formula, so none was compared.", "Actinium has no stable isotope, so this crystal is radioactive.", "The gap in r²SCAN is typically 20 to 30% too narrow, by our tests."], "values": {"formation_energy_eV_per_atom": -1.558, "energy_above_hull_meV_per_atom": 48, "cohesive_energy_eV_per_atom": 4.27, "band_gap_eV": 2.01, "gap_is_direct": false, "least_direct_gap_eV": 2.14, "density_g_per_cm3": 6.35, "volume_Å3_per_atom": 16.22, "magnetic_order": "none", "formation_energy_with_spin_orbit_eV_per_atom": -1.543, "band_gap_with_spin_orbit_eV": 2.03, "least_direct_gap_with_spin_orbit_eV": 2.15, "dimensions_of_bonding": 3, "is_polar": false, "nearest_neighbours_Å": {"I–O": 1.81, "Ac–O": 2.43}, "neighbours": {"Ac": "7 O at 2.43 to 2.67 Å [distorted AcO₇ pentagonal bipyramid]", "I": "6 O (2 at 1.81, 2 at 1.87 and 2 at 2.02 Å) [IO₆ octahedron, uneven bonds, angles 84 to 96°]", "O1": "2 I at 2.02 Å (152° apart) and 1 Ac at 2.67 Å", "O2": "1 I at 1.87 Å and 2 Ac at 2.51 and 2.57 Å", "O3": "1 I at 1.81 Å and 1 Ac at 2.43 Å"}, "shortest_distances_of_other_pairs_Å": {"Ac–Ac": 3.95}, "lowest_mixture_of_other_formulas": [{"formula": "Ac3I2O10", "space_group": "I4/mmm", "share_of_atoms": 0.612, "formation_energy_eV_per_atom": -2.149, "structure_is_by_analogy": true}, {"formula": "Ac(IO3)3", "space_group": "P2_1/c", "share_of_atoms": 0.265, "formation_energy_eV_per_atom": -1.081, "structure_is_by_analogy": true}, {"formula": "O2", "space_group": "C2/m", "share_of_atoms": 0.122, "formation_energy_eV_per_atom": -0.028, "structure_is_from": "the Materials Project"}], "energy_above_that_mixture_meV_per_atom": 48}, "structure": {"cell": {"a": 9.34, "b": 6.847, "c": 7.834, "beta": 114.96}, "sites": [["Ac", "4e", 0, 0.4607, 0.25], ["I", "4a", 0, 0, 0], ["O", "4e", 0, 0.0704, 0.25], ["O", "8f", 0.0087, 0.2701, 0.9713], ["O", "8f", 0.214, 0.012, 0.6094]], "relaxed_in": "r²SCAN", "before_relaxation": {"source": "a calculated one from the Alexandria database", "space_group": "C2/c", "cell": {"a": 9.393, "b": 6.872, "c": 7.948, "beta": 115.02}, "sites": [["Ac", "4e", 0, 0.4616, 0.25], ["I", "4a", 0, 0, 0], ["O", "4e", 0, 0.0738, 0.25], ["O", "8f", 0.0078, 0.2734, 0.9725], ["O", "8f", 0.2156, 0.0109, 0.6092]]}}, "notes_on_the_results": {"notes": ["DFT reaches this structure both by itself and after a learned potential has taken the relaxation's first steps. No distortion of lower symmetry was looked for, except any that an order of spins or orbitals brings, so the crystal may be unstable against one.", "Through its 7 O, Ac shares edges with 2 Ac and 2 I, and corners with 4 I. Through its 6 O, I shares edges with 2 Ac, and corners with 4 Ac and 2 I (I–O–I 152°).", "No moments survive from a start with parallel spins.", "The band gap is indirect, from Γ to the zone-boundary point k = (1, 0, 0). The least direct gap lies at Γ. Here k is in the reciprocal axes of the conventional cell."]}, "run_times": {"relaxation_and_ground_state": ["The learned potential PET-MAD, first guess at the structure, which DFT may not use (14 atoms): 16 s on 4 vCPUs (AMD EPYC).", "Our DFT code, r²SCAN single point, 3 runs (14 atoms): from 16 s (32 k-points) to 69 s (48 k-points, spin-polarised) on 4 vCPUs (Intel Xeon), summing to 2.3 min.", "Our DFT code, r²SCAN single point (14 atoms, 192 k-points): 26 s on 16 vCPUs (Intel Xeon).", "Our DFT code, r²SCAN relaxation (14 atoms, 48 k-points, 9 steps): 44 s on 16 vCPUs (Intel Xeon).", "Our DFT code, r²SCAN relaxation (14 atoms, 32 k-points, 5 steps): 26 s on 4 vCPUs (AMD EPYC).", "Our DFT code, r²SCAN single point with band energies (14 atoms, 45 k-points, bands at 106 k-points): 22 s on 16 vCPUs (Intel Xeon).", "Our DFT code, r²SCAN single point with band energies (14 atoms, 45 k-points, bands at 21 k-points): 23 s on 4 vCPUs (Intel Xeon).", "Our DFT code, r²SCAN+SOC single point with band energies (14 atoms, 32 k-points, bands at 11 k-points): 48 s on 16 vCPUs (Intel Xeon).", "Together these used 51 vCPU-minutes."]}}